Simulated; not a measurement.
{"formula": "Cs2AgF4", "space_group": "Cmce", "property": "the gap and the moments in a hybrid functional", "method": {"name": "a hybrid functional, starting from the crystal as relaxed in r²SCAN", "program": "dft", "settings": {"hybrid": "B3LYP"}, "run_in": "B3LYP", "as_run": ["The DFT code calculated the crystal as relaxed in r²SCAN, with no atom moved and in its magnetic order, in B3LYP, which has 20% exact exchange at every range, with parameters fitted to molecules."], "in_general": "Bands and any moments are made self-consistent in the hybrid from the ground state's magnetic order, with atoms held and without spin–orbit coupling. The less a crystal screens, the more exact exchange it needs. In our tests against 125 nonmagnetic solids' measured gaps, HSE06 was mostly nearer where PBE0 gave under 5 eV, which averaged 0.5 too wide. PBE0 was nearer above. Beyond 6.5 eV both fell short. The DFT code gives the levels and the moments, and our own scripts find the band edges among them.", "caveats": ["An early structure has it in I4/mmm. This is the accepted orthorhombic one, with long and short Ag–F bonds in each layer."]}, "notes": ["The DFT code calculated the crystal as relaxed in r²SCAN, with no atom moved and in its magnetic order, in B3LYP, which has 20% exact exchange at every range, with parameters fitted to molecules."], "values": {"band_gap_by_B3LYP_in_eV": 2.54}, "structure": {"cell": {"a": 14.309, "b": 6.45, "c": 6.45}, "sites": [["Cs", "8d", 0.3571, 0, 0], ["Ag", "4a", 0, 0, 0], ["F", "8d", 0.1491, 0, 0], ["F", "8f", 0, 0.2307, 0.2307]], "relaxed_in": "r²SCAN", "starting_structure": "a calculated one from the Materials Project"}, "notes_on_the_results": {"notes": ["Band gap (B3LYP): 2.54 eV, from the top of the valence bands at Γ in the majority spin to the bottom of the conduction bands at the zone-boundary point k = (1, 0, 0.5) in the other. The least direct gap within one spin is 3.05 eV, at a point near k = (0, 0.2, 0.24). r²SCAN's own gap is 0.76 eV, and its least direct gap within one spin is 1.31 eV. Here k is in the reciprocal axes of the conventional cell.", "Moments in B3LYP: Ag 0.59 (0.56 before) μB, with a net moment of 1.00 μB per formula unit."]}, "run_times": {"this_calculation": ["B3LYP single point (14 atoms, 36 k-points, spin-polarised): 43 s on 16 vCPUs (AMD EPYC).", "B3LYP single point with band energies (14 atoms, 36 k-points, bands at 6 k-points, spin-polarised): 94 s on 16 vCPUs (AMD EPYC).", "Together these used 37 vCPU-minutes."]}}